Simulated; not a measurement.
{"formula": "ScAgIn", "space_group": "P-6m2", "property": "Bader charges", "method": {"name": "r²SCAN, with Bader's analysis of the density", "program": "our DFT code", "known_error": "In our tests on over 100 crystals, our DFT code's and VASP's mean charges of an element differed by 0.01 e in the median, and by about 0.3 e at most, in perchlorates, where our DFT code's match a calculation with all the electrons."}, "notes": ["A Bader charge is not an oxidation state: in a salt it's usually smaller, and in an alloy it also counts how the atoms share the space.", "Our own script averages the atoms' charges, and gives any maximum of the density on a bond between two like atoms of a non-metal or metalloid to those atoms.", "Electrons between the atoms, as in an electride, count as an atom's unless the density has a maximum there.", "The remaining notes are on the crystal's structure and ground state.", "r²SCAN can give a metal moments that are too large, or that the real one lacks, and can choose the wrong order."], "caution": "The crystal's structure or ground state is in some doubt; see the notes after the results.", "values": {"mean_charges_e": {"Sc": 1.44, "Ag": -0.85, "In": -0.59}, "mean_basin_volumes_Å3": {"Sc": 13.1, "Ag": 23.9, "In": 25.5}}, "structure": {"cell": {"a": 4.739, "c": 3.215}, "sites": [["Sc", "1a", 0, 0, 0], ["Ag", "1d", "1/3", "2/3", 0.5], ["In", "1f", "2/3", "1/3", 0.5]], "relaxed_in": "r²SCAN", "starting_structure": "a calculated one from the Alexandria database"}, "ground_state": {"method": "r²SCAN", "program": "our DFT code", "energy_above_hull_meV_per_atom": 21, "magnetic_order": "ferromagnetic"}, "notes_on_the_results": {"notes": ["The remaining notes are on the crystal's structure and ground state.", "Another structure of this formula, one from OQMD in space group P-62m, lies 12 meV per atom below the crystal."]}, "run_times": {"this_property": ["Our DFT code, r²SCAN single point with Bader charges (3 atoms, 4,116 k-points, spin-polarised): 59 s on 4 vCPUs (AMD EPYC)."]}}